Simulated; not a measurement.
{"formula": "NbVO4", "space_group": "C222_1", "property": "refractive index and optical absorption", "method": {"name": "r²SCAN+U by independent particles, moved to HSE06's gap, without excitons, local fields, phonons or spin–orbit coupling", "program": "dft"}, "notes": ["HSE06 can hold up moments and open a false gap in a compound that is really a metal, as many with one d electron or a mixed valence are.", "The remaining notes are on the crystal's structure and ground state.", "In our tests on oxides, the gap in r²SCAN with a U missed measured ones by 0.5 eV on average, and was about as often too wide as too narrow.", "r²SCAN+U can choose the wrong magnetic order, or give one to a crystal that really has none."], "caution": "Some of these results are doubtful; see the notes after them.", "structure": {"cell": {"a": 5.502, "b": 5.526, "c": 9.658}, "sites": [["Nb", "4b", 0, 0.2287, 0.25], ["V", "4a", 0.7386, 0, 0], ["O", "8c", 0.0021, 0.2448, 0.0441], ["O", "8c", 0.2456, 0.5036, 0.7847]], "relaxed_in": "r²SCAN+U (U = 1 eV on V)", "starting_structure": "a calculated one from the Materials Project"}, "values": {"refractive_index_at_589_nm": null, "onset_of_direct_absorption_at_1_per_μm_eV": null}, "ground_state": {"method": "r²SCAN+U", "program": "dft", "energy_above_hull_meV_per_atom": 62, "magnetic_order": "ferromagnetic"}, "notes_on_the_results": {"notes": ["The unshifted direct gap is under 0.15 eV. The dipoles grow as one over that gap, and a shift doesn't shrink them, so the absorption near the edge can be far too high. So none of the figures in these notes is given as a value.", "Optical spectrum by independent particles, in the DFT code with r²SCAN+U, without excitons, local fields, phonons or spin–orbit coupling. Every transition is moved up by 0.99 eV, which makes the least direct gap 1.11 eV, as in HSE06. That is also its band gap.", "The transition across r²SCAN+U's least direct gap, at Γ, is weak: its Kane energy 2|p|²/m is 0.02 eV, as a mean over polarisations (0.00 along a, 0.06 along b and 0.00 along c). That is summed over the 2 transitions within about 0.03 eV of the lowest. The first one at that point whose mean Kane energy is 1 eV or more lies 2.35 eV higher.", "Averaged over polarisations, absorption reaches 1 per μm (10⁴ cm⁻¹) at 1.12 eV, which is 0.01 eV above the band gap of 1.11 eV, and 10 per μm at 2.49 eV. At 589 nm (2.10 eV) it is 3.8 per μm.", "Some polarisation reaches 1 per μm at 1.11 eV, and at 1.82 eV all of them do, a spread of 0.71 eV. By axis, it is first reached at 1.14 eV along a, 1.11 eV along b and 1.82 eV along c. In between, the strongest absorption falls back to 1.2 per μm, at 1.78 eV.", "Up to 8 eV, the mean ε₂ has 6 peaks, of which the lowest in energy and the most prominent are 0.81 at 1.3 eV, 2.8 at 2.6 eV, 6.2 at 6.0 eV and 5.9 at 6.7 eV.", "With the ions held, the mean permittivity is 5.65 in the static limit, for a long-wave index of 2.38 and a birefringence of 0.186. At 589 nm the mean refractive index is 2.55 (2.57 along a, 2.72 along b and 2.36 along c), with a birefringence of 0.362. That photon's energy lies above the direct gap, so the index there is the real part of a complex one, and can change fast with the wavelength. The mean index rises by 0.0763 from 656 to 486 nm, for an Abbe number of 20.4, which doesn't count, since the crystal absorbs at or near those wavelengths.", "Sunlight (AM1.5G) offers 44.0 mA/cm² above the band gap of 1.11 eV, of which a film 500 nm thick on a mirror, with no reflection at its front, absorbs 37.8. With only the radiative loss of a perfect absorber with that gap, the film's efficiency would be 28.3%.", "The shift exceeds the gap that it corrects, so the strength of the absorption near the edge is uncertain. In a magnet one shift for all transitions is crude, and those within an ion's own shell, which colour many such crystals, are missing.", "The remaining notes are on the crystal's structure and ground state.", "The crystal lies 62 meV per atom above another structure of this formula, one from OQMD in space group C2/m."], "on_the_method": {"known_error": "Our tests don't cover a spectrum that fails its checks."}}, "run_times": {"this_property": ["HSE06 single point with band energies (12 atoms, 64 k-points, bands at 2 k-points, spin-polarised): 73 s on 16 vCPUs (AMD EPYC).", "r²SCAN+U single point with independent-particle optics, 2 runs (12 atoms, 256 k-points, spin-polarised): 1.9 min (1 k-point for the optics, 35 empty bands) and 15 min (54 empty bands) on 4 vCPUs (AMD EPYC).", "Together these used 87 vCPU-minutes."]}}